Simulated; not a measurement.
{"series": "A metal's adatom takes a ligand from the terrace and desorbs (the metal and its face: Ru on Ru(10-10); the atoms of that element that it already has: 0; its other ligands, which are O atoms: 2; the atoms of that element on the cell's terrace: 1)", "what_changes": "the element that it takes", "about": "These values are gathered from the members' own records, and the series may have further members that aren't given here. A pair of members is compared in the methods that have both. The methods disagree on it if two put it in opposite orders, each by more than any stated margin, and it's otherwise too close to tell if one is within that margin. Signs are counted likewise. A percentage is null where the mean size is within the margin. Agreement between methods doesn't show that they're right.", "quantities": [{"quantity": "the barrier to the ligand's uptake, from the lowest earlier minimum, in eV", "methods_and_checks": ["Plane-wave PAW DFT on slabs in the DFT code, with no zero-point terms. A learned potential proposed the structures, r²SCAN+rVV10 converged them, and any other method is a single point on those. This sort of step hasn't been checked against measurements. In a related check of 14 measured bonds of H, O, Cl and I atoms to metals, r²SCAN+rVV10 overbound by a mean 12% (28% in the four with a halogen), where RPBE erred by 5%. The methods' agreement is therefore also counted without them. Each member's path starts from just one arrangement. So a difference of several tenths of an eV, or as much as a barrier itself, may only reflect the side from which the ligand comes, or a missed path."], "members": [{"member": "F", "note": "Its own record lists a doubt.", "r²SCAN+rVV10": 0.74, "rev-vdW-DF2": 0.7, "RPBE": 0.64}, {"member": "Cl", "note": "Its own record lists a doubt.", "r²SCAN+rVV10": 0.53, "rev-vdW-DF2": 0.53, "RPBE": 0.5}], "agreement": {"margin": 0.03, "rev-vdW-DF2 against r²SCAN+rVV10": {"on_each_member's_sign": {"agree": 2, "disagree": 0}, "on_each_pair's_order": {"agree": 1, "disagree": 0}, "mean_difference": -0.02, "mean_absolute_difference_as_percent_of_the_mean_size": 3.1, "mean_absolute_difference_in_changes_between_members_as_percent_of_their_mean_size": 19.0}, "RPBE against r²SCAN+rVV10": {"on_each_member's_sign": {"agree": 2, "disagree": 0}, "on_each_pair's_order": {"agree": 1, "disagree": 0}, "mean_difference": -0.065, "mean_absolute_difference_as_percent_of_the_mean_size": 10.2, "mean_absolute_difference_in_changes_between_members_as_percent_of_their_mean_size": 33.3}}}, {"quantity": "the reaction energy of the ligand's uptake, to the lowest adsorbed product found, in eV", "methods_and_checks": ["Plane-wave PAW DFT on slabs in the DFT code, with no zero-point terms. A learned potential proposed the structures, r²SCAN+rVV10 converged them, and any other method is a single point on those. This sort of step hasn't been checked against measurements. In a related check of 14 measured bonds of H, O, Cl and I atoms to metals, r²SCAN+rVV10 overbound by a mean 12% (28% in the four with a halogen), where RPBE erred by 5%. The methods' agreement is therefore also counted without them."], "members": [{"member": "F", "note": "Its own record lists a doubt.", "r²SCAN+rVV10": 0.56, "rev-vdW-DF2": 0.48, "RPBE": 0.37}, {"member": "Cl", "note": "Its own record lists a doubt.", "r²SCAN+rVV10": 0.47, "rev-vdW-DF2": 0.47, "RPBE": 0.52}], "agreement": {"margin": 0.03, "rev-vdW-DF2 against r²SCAN+rVV10": {"on_each_member's_sign": {"agree": 2, "disagree": 0}, "on_each_pair's_order": {"agree": 0, "disagree": 0, "too_close_to_tell": 1}, "mean_difference": -0.04, "mean_absolute_difference_as_percent_of_the_mean_size": 7.8, "mean_absolute_difference_in_changes_between_members_as_percent_of_their_mean_size": 88.9}, "RPBE against r²SCAN+rVV10": {"on_each_member's_sign": {"agree": 2, "disagree": 0}, "on_each_pair's_order": {"agree": 0, "disagree": 1}, "mean_difference": -0.07, "mean_absolute_difference_as_percent_of_the_mean_size": 23.3, "mean_absolute_difference_in_changes_between_members_as_percent_of_their_mean_size": 266.7}}}, {"quantity": "the desorption energy of the lowest adsorbed product found, in eV", "methods_and_checks": ["Plane-wave PAW DFT on slabs in the DFT code, with no zero-point terms. A learned potential proposed the structures, r²SCAN+rVV10 converged them, and any other method is a single point on those. This sort of step hasn't been checked against measurements. In a related check of 14 measured bonds of H, O, Cl and I atoms to metals, r²SCAN+rVV10 overbound by a mean 12% (28% in the four with a halogen), where RPBE erred by 5%. The methods' agreement is therefore also counted without them."], "members": [{"member": "F", "note": "Its own record lists a doubt.", "r²SCAN+rVV10": 6.13, "rev-vdW-DF2": 5.85, "RPBE": 4.45}, {"member": "Cl", "note": "Its own record lists a doubt.", "r²SCAN+rVV10": 6.74, "rev-vdW-DF2": 6.38, "RPBE": 4.68}], "agreement": {"margin": 0.03, "all methods but RPBE": {"on_each_member's_sign": {"agree": 2, "disagree": 0}, "on_each_pair's_order": {"agree": 1, "disagree": 0}}, "all methods": {"on_each_member's_sign": {"agree": 2, "disagree": 0}, "on_each_pair's_order": {"agree": 1, "disagree": 0}}, "rev-vdW-DF2 against r²SCAN+rVV10": {"on_each_member's_sign": {"agree": 2, "disagree": 0}, "on_each_pair's_order": {"agree": 1, "disagree": 0}, "mean_difference": -0.32, "mean_absolute_difference_as_percent_of_the_mean_size": 5.0, "mean_absolute_difference_in_changes_between_members_as_percent_of_their_mean_size": 13.1}, "RPBE against r²SCAN+rVV10": {"on_each_member's_sign": {"agree": 2, "disagree": 0}, "on_each_pair's_order": {"agree": 1, "disagree": 0}, "mean_difference": -1.87, "mean_absolute_difference_as_percent_of_the_mean_size": 29.1, "mean_absolute_difference_in_changes_between_members_as_percent_of_their_mean_size": 62.3}}}, {"quantity": "the reaction energy, to the product in the gas, in eV", "methods_and_checks": ["Plane-wave PAW DFT on slabs in the DFT code, with no zero-point terms. A learned potential proposed the structures, r²SCAN+rVV10 converged them, and any other method is a single point on those. This sort of step hasn't been checked against measurements. In a related check of 14 measured bonds of H, O, Cl and I atoms to metals, r²SCAN+rVV10 overbound by a mean 12% (28% in the four with a halogen), where RPBE erred by 5%. The methods' agreement is therefore also counted without them."], "members": [{"member": "F", "note": "Its own record lists a doubt.", "r²SCAN+rVV10": 6.69, "rev-vdW-DF2": 6.33, "RPBE": 4.83}, {"member": "Cl", "note": "Its own record lists a doubt.", "r²SCAN+rVV10": 7.2, "rev-vdW-DF2": 6.85, "RPBE": 5.2}], "agreement": {"margin": 0.03, "all methods but RPBE": {"on_each_member's_sign": {"agree": 2, "disagree": 0}, "on_each_pair's_order": {"agree": 1, "disagree": 0}}, "all methods": {"on_each_member's_sign": {"agree": 2, "disagree": 0}, "on_each_pair's_order": {"agree": 1, "disagree": 0}}, "rev-vdW-DF2 against r²SCAN+rVV10": {"on_each_member's_sign": {"agree": 2, "disagree": 0}, "on_each_pair's_order": {"agree": 1, "disagree": 0}, "mean_difference": -0.355, "mean_absolute_difference_as_percent_of_the_mean_size": 5.1, "mean_absolute_difference_in_changes_between_members_as_percent_of_their_mean_size": 2.0}, "RPBE against r²SCAN+rVV10": {"on_each_member's_sign": {"agree": 2, "disagree": 0}, "on_each_pair's_order": {"agree": 1, "disagree": 0}, "mean_difference": -1.93, "mean_absolute_difference_as_percent_of_the_mean_size": 27.8, "mean_absolute_difference_in_changes_between_members_as_percent_of_their_mean_size": 27.5}}}]}